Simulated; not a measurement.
{"formula": "Sc5MgAl6", "space_group": "Immm", "property": "orbital make-up of the electronic states", "method": {"name": "r²SCAN, with Löwdin's projections of the states", "program": "our DFT code", "known_error": "In our tests on 61 crystals, our DFT code and VASP agreed within 0.05 eV on a centre and 1 point on a share nine times in ten, but another choice of orbitals often changes a share by 10 to 60% of itself, and typically moves a centre by 0.1 eV, or by 0.3 for an early metal's d and 0.7 for a metal's p."}, "notes": ["Our DFT code projects the states on free atoms' orbitals, made orthogonal by Löwdin's method, and our own script averages over energy, so counts and shares are approximate.", "A shell's centre is the mean energy of the middle 80% of its filled states, over all its element's atoms, and its marks are the means around their 10% and 90% points. Its count includes its share of the bonds, so a formally empty shell has one too.", "Energies are from the Fermi level, and states are counted down to −17 eV. A shell may have gaps between its marks, so its centre is a mean and needn't be a level. Weight in a distant band can pull a mark far out, and the centre too.", "Densities of states are of both spins, and are converged to about 5%, except beside narrow peaks and in dips. Those at the Fermi level are averaged over about 0.1 eV, so beside a steep edge they take in its tail.", "The rest of the states lies in shells that aren't named, such as most elements' outer s, or in no orbital, as between the atoms. Most metals' empty p shells aren't projected on, so their neighbours' counts and shares take in part of that weight.", "The d shell of Sc is wide enough to take in part of the neighbours' states, so its weight in the filled states and at the Fermi level can be too high."], "values": {"filled_shells": {"Sc 3d": {"electrons_per_atom": 2.0, "centre_eV": -1.89, "lower_mark_eV": -4.9, "upper_mark_eV": -0.4}, "Al 3p": {"electrons_per_atom": 2.4, "centre_eV": -2.81, "lower_mark_eV": -6.0, "upper_mark_eV": -1.0}}, "states_at_the_fermi_level_per_eV_per_atom": 0.41, "mean_states_per_eV_per_atom_in_ranges_from_the_fermi_level": {"−1.5 to 0 eV": 0.45, "−0.3 to 0 eV": 0.3, "0 to 0.3 eV": 0.49, "0 to 1.5 eV": 0.98}, "shares_at_the_fermi_level_percent": {"Sc 3d": 66, "Al 3p": 19, "the rest": 16}, "states_at_the_fermi_level_per_eV_per_atom_of_its_element": {"Sc 3d": 0.64, "Al 3p": 0.15}}, "structure": {"cell": {"a": 4.704, "b": 6.853, "c": 14.169}, "sites": [["Sc", "2a", 0, 0, 0], ["Sc", "4i", 0, 0, 0.3396], ["Sc", "4j", 0.5, 0, 0.1675], ["Mg", "2d", 0.5, 0, 0.5], ["Al", "4h", 0, 0.2559, 0.5], ["Al", "8l", 0, 0.248, 0.1675]], "relaxed_in": "r²SCAN", "starting_structure": "a calculated one from the Alexandria database"}, "ground_state": {"method": "r²SCAN", "program": "our DFT code", "energy_above_hull_meV_per_atom": 53, "magnetic_order": "none"}, "notes_on_the_results": {"notes": ["Within 1.5 eV of the Fermi level the density of states, per eV and atom and averaged over about 0.1 eV, is highest (1.69) at +1.25 eV. Within 1.5 eV of the Fermi level it is lowest (0.29) at −0.15 eV.", "The remaining notes are on the crystal's structure and ground state.", "The crystal's relaxation began in space group C2/m with 12 atoms in the primitive cell, and ended within 0.03 Å of the higher symmetry of space group Immm."]}, "run_times": {"this_property": ["Our DFT code, r²SCAN single point with density of states (12 atoms, 288 k-points, 1,815-point k-mesh for the density of states): 33 s on 16 vCPUs (AMD EPYC)."]}}